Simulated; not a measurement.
{"material": "amorphous Sn₄₈Zn₃₄In₁₈ oxide", "family": "amorphous oxide semiconductors", "design": {"base": "Sn", "second": "Zn", "second_percent": 34, "third": "In", "third_percent": 18, "fourth": null, "fourth_percent": 0}, "nominal_atomic_percent": {"In": 7.0, "O": 61.09, "Sn": 18.68, "Zn": 13.23}, "method": "The learned potential PET-MAD-S 1.6 cooled 6 melts of about 102 atoms (starting temperature 3400 to 3700 K) at 74 to 82 K/ps, with its pressure corrected to DFT's, to 45% of their starting temperature, and then to 300 K in a few ps. r²SCAN+rVV10 then relaxed each glass's atoms and volume at 0 K. Springs kept the hot anions from pairing. So fast a quench leaves more disorder than a real glass has, and the composition may really crystallise or unmix. VASP then calculated the cells in r²SCAN+rVV10 at one k-point, without spin. A cell counts as relaxed if no force is over 0.15 eV/Å. A learned potential proposes how the ions follow a strain or a field, and directions in which it slides are pinned. That can leave one cell's modulus a fifth too high. The moduli are Voigt's averages, an upper bound. Neighbours are counted within 1.32 times the cation's usual distance to its three nearest anions, and their means are over the cations. The mean bond length averages each kind of bond's median. The formation energy is from the elements' crystals and molecules, whose runs had their own cutoff and k-meshes, with no correction. The electrons' responses are plain r²SCAN's. ε∞ is from our DFT code, by perturbation theory on a 3×3×3 mesh, with the cells as VASP had relaxed them. The ions' part of κ is VASP's, with Born charges from a finite field at one k-point. The spectrum is VASP's, of independent electrons on a 3×3×3 mesh, with the empty bands raised by HSE06's shift. Tauc's line is fitted where α is 30,000 to 200,000 per cm, and no gap is given where it ends well below the cells' lowest transitions. The index is at 633 nm, from our DFT code's ε∞, with that spectrum's dispersion.", "check_against_measurements": {"summary": "Against measurements on dense films and bulk glasses of oxides and oxynitrides, this method's mean error, and its root-mean-square error in a change, were: density 1% low and 5% (45 cases); Young's modulus 18% low and 21% (29 cases); index 1% high and 3% (34 cases); dielectric constant κ 3% low and 37% (76 cases); Tauc gap 13% low and 23% (31 cases, and 1 with no value). Over amorphous materials of all sorts, they were 1% high and 2% for 50 bond lengths, and 1% high and 13% for 53 coordination numbers. No formation energy or thermal conductivity was compared. Those cases had ε∞ from VASP's finite field at one k-point, so the index and κ with our DFT code's ε∞ haven't been compared with measurements.", "properties": {"density": {"bar": "met", "least_change_taken_as_resolved": "12%"}, "Young's modulus": {"bar": "missed, with an error in a change of 21% (23% among films), against a bar of 11% and 64% for predicting no change", "least_change_taken_as_resolved": "26%"}, "refractive index": {"bar": "missed, with an error in a change of 4.1% among films, against a bar of 3.5% and 19% for predicting no change", "least_change_taken_as_resolved": "7%"}, "dielectric constant κ": {"bar": "missed, with an error in a change of 37% (45% among films), against a bar of 15% and 90% for predicting no change", "least_change_taken_as_resolved": "57%"}, "mean bond length": {"bar": "missed, with an error in a change of 2.7% among films, against a bar of 2% and 22% for predicting no change", "least_change_taken_as_resolved": "4%"}, "mean coordination number": {"bar": "missed, with an error in a change of 13% (15% among films), against a bar of 10% and 69% for predicting no change", "least_change_taken_as_resolved": "17%"}}}, "density_g_per_cm3": {"mean": 6.399, "standard_error": 0.037, "cells": 6}, "youngs_modulus_gpa": {"mean": 121.114, "standard_error": 3.101, "cells": 6}, "refractive_index": {"mean": 2.134, "standard_error": 0.013, "cells": 4}, "static_dielectric_constant": {"mean": 14.562, "standard_error": 0.91, "cells": 4}, "mean_coordination": {"mean": 5.409, "standard_error": 0.03, "cells": 6}, "mean_bond_length_angstrom": {"mean": 2.069, "standard_error": 0.002, "cells": 6}, "formation_energy_ev_per_atom": {"mean": -1.721, "standard_error": 0.004, "cells": 6}, "reuss_lower_bound_on_youngs_modulus_gpa": 116.229, "neighbours": {"In": {"O": {"number": 5.881, "median_distance_angstrom": 2.172}}, "O": {"In": {"number": 0.664, "median_distance_angstrom": 2.172}, "Sn": {"number": 1.79, "median_distance_angstrom": 2.062}, "Zn": {"number": 0.992, "median_distance_angstrom": 2.012}}, "Sn": {"O": {"number": 5.842, "median_distance_angstrom": 2.062}}, "Zn": {"O": {"number": 4.556, "median_distance_angstrom": 2.012}}}, "notes_on_the_results": {"remarks": ["HSE06's highest filled and lowest empty levels at Γ, which may be a defect's, lie 2.10, 2.21, 2.45, 2.19 eV apart in the cells. It puts the six levels on each side of the gap 1.18 eV further apart, on average, than r²SCAN does.", "No Tauc gap is given, since the fitted line ends below the cells' lowest transitions.", "The cells' own indices are 2.154, 2.154, 2.099, 2.128, and those cells' mean density is 6.403 g/cm³."]}, "run_times": ["r²SCAN response to a field in our DFT code, 4 runs (100 to 103 atoms): 29 to 36 s each on one H100."]}